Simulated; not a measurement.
{"formula": "WTe2", "space_group": "P6_3/mmc", "property": "refractive index and optical absorption", "method": {"name": "r²SCAN with spin–orbit coupling, by independent particles, with the shift that would give HSE06's gap without the coupling, and without excitons, local fields or phonons", "program": "dft", "known_error": "In our tests it missed 15 measured gaps of compounds of Tl, Pb or Bi by 0.4 eV on average, mostly too low, and eight refractive indices were 4% too high."}, "notes": ["Each transition is smeared by 0.1 eV, which limits how well an onset is placed.", "Local fields would lower the index and the absorption most for light polarised perpendicular to its layers. In our tests on four layered semiconductors, that index less the one within the layers was 0.2 to 0.6 too high, so a large birefringence may be half the real one, and a small one many times too small or of the wrong sign.", "The onsets share the error of HSE06's gap. In our tests on 150 semiconductors to which it gave 1 to 4 eV, HSE06 missed the measured gap by 0.3 eV on average, and was up to about 1 eV too narrow in ionic ones.", "The remaining notes are on the crystal's structure and ground state.", "A real form can lie above another if it is made at high pressure or temperature. DFT can also misrank two forms, as r²SCAN puts rutile above anatase, and hcp Co above bcc.", "Without spin–orbit coupling, a narrow gap in r²SCAN+rVV10 of a compound of Sb, Te, Hg or Tl can be too wide as well as too narrow.", "With spin–orbit coupling a gap in r²SCAN+rVV10 is usually too narrow, so it needn't be nearer the real one than the gap without."], "caution": "The crystal's structure or ground state is in some doubt; see the notes after the results.", "structure": {"cell": {"a": 3.539, "c": 14.211}, "sites": [["W", "2c", "1/3", "2/3", 0.25], ["Te", "4f", "1/3", "2/3", 0.6234]], "relaxed_in": "r²SCAN+rVV10", "starting_structure": "a calculated one from the Materials Project"}, "values": {"refractive_index_at_long_wavelengths": 3.81, "electronic_permittivity": 14.5, "refractive_index_at_589_nm": 4.21, "refractive_index_at_589_nm_by_polarisation": {"across c": 4.44, "along c": 3.8}, "birefringence_at_long_wavelengths": 0.79, "birefringence_at_589_nm": 0.647, "abbe_number": null, "onset_of_direct_absorption_at_1_per_μm_eV": 1.14, "onset_above_band_gap_eV": 0.09, "onset_of_direct_absorption_at_10_per_μm_eV": 1.72, "direct_absorption_at_589_nm_per_μm": 23, "efficiency_of_an_ideal_solar_cell_0.5_μm_thick_by_direct_absorption_percent": 29.8}, "ground_state": {"method": "r²SCAN+rVV10", "program": "dft", "energy_above_hull_meV_per_atom": 30, "magnetic_order": "none"}, "notes_on_the_results": {"notes": ["Every transition is moved up by 0.29 eV, which without the coupling would make the least direct gap 1.36 eV, as in HSE06. The coupling narrows r²SCAN's least direct gap by 0.25 eV, to 0.83 eV, which the shift makes 1.12 eV. It narrows r²SCAN's band gap by 0.19 eV, and the same change turns the 1.24 eV in HSE06 into 1.05 eV.", "Some polarisation reaches 1 per μm at 1.12 eV, and at 1.70 eV all of them do, a spread of 0.58 eV. By axis, it is first reached at 1.12 eV across c and 1.70 eV along c.", "Up to 8 eV, the mean ε₂, smoothed, has peaks of 15 at 3.2 eV and 16 at 4.8 eV.", "Light of 589 nm lies above the direct gap, so the index there is the real part of a complex one, which we haven't tested and which can change fast with the wavelength. The mean index doesn't rise from 656 nm to 486, where it is 4.46 and 4.34, so it has no Abbe number.", "Sunlight (AM1.5G) offers 45.7 mA/cm² above the band gap of 1.05 eV, of which a film 500 nm thick on a mirror, with no reflection at its front, absorbs 42.7. With only the radiative loss of a perfect absorber with that gap, a film's efficiency would be 29.8%.", "Without the coupling, by the same functional and shift, absorption would reach 1 per μm at 1.36 eV, which is 0.12 eV above its band gap of 1.24 eV; the spread between polarisations would be 0.54 eV; at 589 nm the absorption would be 22 per μm and the index 4.49; a film's efficiency would be 29.6%.", "The remaining notes are on the crystal's structure and ground state.", "The crystal lies 30 meV per atom above another structure of this formula, one from the Materials Project in space group Pmn2_1."]}, "run_times": {"this_property": ["r²SCAN single point, 2 runs (6 atoms): 5 s (363 k-points) and 6 s (98 k-points) on 4 vCPUs.", "r²SCAN single point with band energies, 3 runs (6 atoms, 98 k-points): from 6 s (bands at 24 k-points) to 17 s (bands at 53 k-points) on 4 vCPUs (Intel Xeon), summing to 35 s.", "HSE06 single point with band energies (6 atoms, 128 k-points, bands at 2 k-points): 43 s on 16 vCPUs (Intel Xeon).", "r²SCAN+SOC single point with band energies (6 atoms, 98 k-points, with a search for the band edges): 79 s on 16 vCPUs (Intel Xeon).", "r²SCAN+SOC single point with independent-particle optics (6 atoms, 300 k-points, 8,100-point k-mesh for the optics, 78 empty bands): 16 min on 16 vCPUs (Intel Xeon).", "r²SCAN single point with independent-particle optics (6 atoms, 300 k-points, 8,100-point k-mesh for the optics, 39 empty bands): 27 s on 16 vCPUs (AMD EPYC).", "r²SCAN single point with independent-particle optics (6 atoms, 128 k-points, 39 empty bands): 3.1 min on 4 vCPUs (Intel Xeon).", "Together these used 5.2 vCPU-hours."]}}